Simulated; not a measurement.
{"material": "amorphous Si₆₄Zn₂₄Ti₁₂ oxide", "family": "silicate glasses and oxynitrides", "design": {"base": "Si", "second": "Ti", "second_percent": 12, "third": "Zn", "third_percent": 24, "fourth": null, "fourth_percent": 0, "nitrogen": 0}, "nominal_atomic_percent": {"O": 63.77, "Si": 23.19, "Ti": 4.35, "Zn": 8.7}, "method": "One cell of this glass, which learned potentials quenched from the melt and DFT then relaxed. One cell's values scatter about the glass's. Springs kept the hot anions from pairing. So fast a quench leaves more disorder than a real glass has, and the composition may really crystallise or unmix. VASP then calculated the cells in r²SCAN+rVV10 at one k-point, without spin. A learned potential proposes how the ions follow a strain or a field, and directions in which it slides are pinned. That can leave one cell's modulus a fifth too high. The moduli are Voigt's averages, an upper bound. Neighbours are counted within 1.32 times the cation's usual distance to its three nearest anions, and their means are over the cations. The mean bond length averages each kind of bond's median. The formation energy is from the elements' crystals and molecules, with no correction. The electrons' responses are plain r²SCAN's. The spectrum is of independent electrons on a finer mesh, with the empty bands raised by HSE06's shift. Tauc's line is fitted where α is 30,000 to 200,000 per cm, and no gap is given where it ends well below the cells' lowest transitions. The index is at 633 nm, from ε∞ in a finite field, with that spectrum's dispersion.", "check_against_measurements": {"summary": "Against measurements on dense films and bulk glasses of oxides and oxynitrides, this method's mean error, and its root-mean-square error in a change, were: density 1% low and 5% (45 cases); Young's modulus 18% low and 21% (29 cases); index 1% high and 3% (34 cases); dielectric constant κ 3% low and 37% (76 cases); Tauc gap 13% low and 23% (31 cases, and 1 with no value). Over amorphous materials of all sorts, they were 1% high and 2% for 50 bond lengths, and 1% high and 13% for 53 coordination numbers. No formation energy or thermal conductivity was compared.", "properties": {"density": {"bar": "met", "least_change_taken_as_resolved": "12%"}, "Young's modulus": {"bar": "missed, with an error in a change of 21% (23% among films), against a bar of 11% and 64% for predicting no change", "least_change_taken_as_resolved": "26%"}, "refractive index": {"bar": "missed, with an error in a change of 4.1% among films, against a bar of 3.5% and 19% for predicting no change", "least_change_taken_as_resolved": "7%"}, "dielectric constant κ": {"bar": "missed, with an error in a change of 37% (45% among films), against a bar of 15% and 90% for predicting no change", "least_change_taken_as_resolved": "57%"}, "Tauc gap": {"bar": "missed, with an error in a change of 23%, against a bar of 9% and 39% for predicting no change", "least_change_taken_as_resolved": "26%"}, "mean bond length": {"bar": "missed, with an error in a change of 2.7% among films, against a bar of 2% and 22% for predicting no change", "least_change_taken_as_resolved": "4%"}, "mean coordination number": {"bar": "missed, with an error in a change of 13% (15% among films), against a bar of 10% and 69% for predicting no change", "least_change_taken_as_resolved": "17%"}}}, "atoms_in_the_cell": {"O": 63, "Si": 23, "Ti": 4, "Zn": 9}, "density_g_per_cm3": 3.057, "youngs_modulus_gpa": 66.344, "mean_coordination": 4.167, "mean_bond_length_angstrom": 1.759, "formation_energy_ev_per_atom": -2.732, "static_dielectric_constant": 6.45, "refractive_index": 1.646, "tauc_gap_ev": 4.577, "bulk_modulus_gpa": 43.028, "shear_modulus_gpa": 26.687, "electronic_dielectric_constant": 2.652, "hse06_gap_between_levels_at_gamma_ev": 4.278, "failures": [], "structure_from_the_learned_potential": {"cubic_cell_side_angstrom": 11.08, "positions_angstrom": {"O": [[4.477, 1.906, 7.991], [10.967, 8.763, 1.537], [4.264, 6.92, 5.487], [8.056, 6.358, 2.427], [3.456, 4.305, 2.573], [4.345, 8.778, 10.658], [5.913, 3.464, 10.238], [5.491, 5.483, 9.038], [10.908, 7.373, 5.993], [0.743, 3.62, 10.961], [5.467, 0.402, 6.124], [8.031, 9.074, 2.664], [9.797, 10.515, 5.498], [7.36, 2.541, 1.446], [6.437, 7.596, 4.14], [2.013, 7.58, 0.604], [0.137, 10.658, 10.41], [9.172, 7.668, 4.342], [0.447, 9.149, 7.755], [6.837, 0.878, 8.355], [5.967, 4.69, 2.301], [2.114, 6.932, 7.16], [0.276, 10.962, 3.144], [5.134, 1.224, 0.198], [9.258, 4.972, 9.321], [0.758, 3.602, 2.641], [8.975, 1.586, 3.988], [3.338, 3.685, 9.451], [4.389, 6.713, 2.701], [2.054, 2.476, 7.343], [6.484, 8.704, 8.993], [3.068, 9.135, 6.223], [7.541, 5.287, 0.021], [4.662, 10.453, 8.543], [10.728, 3.325, 7.746], [4.125, 8.965, 3.856], [10.607, 6.713, 10.99], [9.456, 4.12, 2.124], [11.015, 6.619, 8.462], [2.935, 2.352, 4.206], [10.472, 5.237, 4.365], [4.334, 7.831, 8.084], [0.214, 0.672, 7.864], [8.822, 10.051, 8.966], [8.728, 5.82, 6.224], [2.429, 1.067, 9.52], [9.22, 10.981, 1.192], [2.504, 2.142, 1.508], [1.456, 8.626, 4.133], [7.633, 9.295, 0.106], [4.256, 5.298, 0.318], [9.014, 1.932, 9.438], [2.648, 11.001, 4.573], [11.019, 1.536, 1.203], [7.589, 3.464, 7.934], [2.317, 10.213, 0.876], [2.208, 9.161, 9.544], [0.347, 6.172, 2.209], [6.7, 0.07, 1.906], [0.03, 1.808, 5.566], [8.664, 7.483, 9.421], [4.965, 1.99, 2.658], [8.796, 1.464, 6.722]], "Si": [[9.805, 6.441, 5.248], [4.902, 8.943, 9.095], [0.649, 7.563, 7.377], [9.886, 6.458, 9.593], [2.744, 9.406, 4.632], [3.507, 2.72, 2.754], [9.561, 1.057, 5.326], [7.848, 10.118, 1.479], [5.372, 0.582, 7.704], [10.761, 4.826, 2.822], [2.75, 8.885, 11.052], [8.041, 1.907, 8.107], [0.465, 7.305, 1.079], [0.489, 2.104, 7.142], [7.848, 7.634, 3.355], [3.496, 7.664, 6.732], [4.625, 4.486, 10.041], [6.055, 1.52, 1.468], [4.534, 5.309, 1.93], [7.914, 8.888, 9.649], [4.817, 7.518, 4.051], [0.961, 2.792, 1.216], [3.066, 2.303, 8.618]], "Ti": [[1.215, 10.583, 9.038], [7.056, 4.616, 9.446], [7.657, 4.701, 1.664], [0.246, 10.574, 1.435]], "Zn": [[9.407, 0.313, 10.319], [9.153, 1.932, 2.141], [10.431, 3.369, 9.743], [9.256, 4.432, 7.267], [4.151, 1.026, 5.032], [1.313, 1.223, 4.133], [9.884, 10.172, 7.38], [3.368, 0.701, 0.227], [10.799, 9.258, 4.348]]}}, "structure_relaxed_by_dft": {"cubic_cell_side_angstrom": 10.975, "positions_angstrom": {"O": [[4.443, 1.863, 7.883], [10.9, 8.689, 1.758], [4.244, 6.883, 5.417], [7.985, 6.316, 2.464], [3.393, 4.314, 2.525], [4.334, 8.62, 10.633], [5.796, 3.51, 10.222], [5.404, 5.437, 8.889], [10.684, 6.973, 6.187], [0.773, 3.75, 10.896], [5.445, 0.295, 6.081], [8.103, 9.039, 2.68], [9.631, 10.436, 5.343], [7.341, 2.565, 1.294], [6.322, 7.702, 4.041], [1.913, 7.486, 0.573], [0.171, 10.39, 10.264], [9.075, 7.582, 4.401], [0.454, 8.98, 7.636], [6.779, 0.827, 8.335], [5.874, 4.725, 2.206], [2.125, 6.752, 7.08], [0.371, 0.007, 3.051], [5.15, 1.15, 0.053], [9.19, 4.921, 9.25], [0.737, 3.438, 2.667], [8.837, 1.614, 3.86], [3.257, 3.66, 9.311], [4.282, 6.769, 2.638], [2.034, 2.427, 7.187], [6.443, 8.6, 8.929], [3.058, 9.038, 6.322], [7.459, 5.39, 0.002], [4.598, 10.316, 8.522], [10.639, 3.314, 7.664], [3.928, 8.996, 3.883], [10.275, 6.719, 0.127], [9.389, 4.086, 2.018], [0.175, 6.555, 8.716], [3.027, 2.303, 4.116], [10.306, 5.095, 4.345], [4.317, 7.661, 8.075], [0.193, 0.623, 7.732], [8.763, 9.97, 8.8], [8.41, 5.61, 6.075], [2.372, 1.045, 9.389], [9.216, 10.897, 1.148], [2.549, 2.144, 1.424], [1.306, 8.553, 4.351], [7.704, 9.114, 0.105], [4.119, 5.364, 0.266], [8.974, 1.924, 9.341], [2.439, 10.973, 4.884], [0.019, 1.513, 0.977], [7.457, 3.423, 7.911], [2.312, 10.105, 0.857], [2.271, 9.029, 9.407], [0.437, 6.045, 2.264], [6.699, 0.073, 1.801], [10.937, 1.841, 5.466], [8.658, 7.411, 9.169], [5.003, 2.034, 2.491], [8.652, 1.498, 6.617]], "Si": [[9.601, 6.26, 5.252], [4.864, 8.804, 9.061], [0.669, 7.357, 7.408], [9.819, 6.391, 9.603], [2.589, 9.38, 4.788], [3.553, 2.725, 2.662], [9.4, 1.085, 5.214], [7.866, 10.013, 1.437], [5.333, 0.516, 7.66], [10.67, 4.715, 2.82], [2.726, 8.754, 10.948], [7.954, 1.876, 8.05], [0.411, 7.233, 1.182], [0.459, 2.073, 7.033], [7.782, 7.613, 3.366], [3.489, 7.536, 6.715], [4.507, 4.502, 9.919], [6.06, 1.518, 1.318], [4.435, 5.359, 1.874], [7.902, 8.791, 9.505], [4.703, 7.573, 3.995], [1.009, 2.783, 1.157], [3.021, 2.27, 8.481]], "Ti": [[1.221, 10.395, 8.864], [6.959, 4.61, 9.369], [7.578, 4.709, 1.613], [0.321, 10.497, 1.381]], "Zn": [[9.408, 0.296, 10.162], [9.103, 1.936, 2.02], [10.394, 3.357, 9.66], [9.114, 4.358, 7.203], [4.088, 0.997, 5.083], [1.308, 1.352, 4.086], [9.801, 9.995, 7.187], [3.375, 0.674, 0.143], [10.56, 9.211, 4.085]]}}, "run_times": ["melt and quench on the learned potential PET-MAD-S 1.6, 6 runs (99 to 100 atoms): 3,544 to 7,157 s each on 4 vCPUs (AMD EPYC, Intel Xeon).", "r²SCAN+rVV10 relaxation in VASP, 6 runs (99 to 100 atoms): 539 to 3,194 s each on 16 vCPUs (AMD EPYC, Intel Xeon).", "r²SCAN response to a field in VASP, 4 runs (99 to 100 atoms): 961 to 3,193 s each on 16 vCPUs (AMD EPYC, Intel Xeon).", "r²SCAN response to a field in VASP (again, by damped steps, as the Born charges had missed their sum rule), 3 runs (99 to 100 atoms): 1,521 to 2,848 s each on 16 vCPUs (AMD EPYC, Intel Xeon).", "r²SCAN+rVV10 force constants in VASP, 4 runs (99 to 100 atoms): 1,146 to 1,745 s each on 16 vCPUs (AMD EPYC, Intel Xeon).", "r²SCAN+rVV10 elastic constants in VASP, 6 runs (99 to 100 atoms): 1,528 to 2,615 s each on 16 vCPUs (AMD EPYC, Intel Xeon).", "HSE06 levels in VASP, 4 runs (99 to 100 atoms): 159 to 283 s each on 16 vCPUs (AMD EPYC, Intel Xeon).", "r²SCAN optical spectrum in VASP, 4 runs (99 to 100 atoms): 460 to 799 s each on 16 vCPUs (AMD EPYC, Intel Xeon)."]}